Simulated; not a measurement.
{"formula": "Cd3BeTe4", "space_group": "I-42m", "property": "point defect", "of": {"defect": "Al on Be's site"}, "method": {"name": "HSE06 supercell at one k-point, with the atoms held where r²SCAN+rVV10 left them after a search in PBEsol, and corrected for its size", "program": "VASP 6.6.1, with our DFT code for the band gap and the permittivities, and pydefect 0.10.1 for the correction"}, "notes": ["Charges from +1 to −1 were calculated, in a supercell of 48 atoms whose images lie 11.8 Å apart. There, at one mean-value k-point, away from Γ, VASP relaxed twelve defect structures with PBEsol, and then, with r²SCAN+rVV10, the best at each charge that the defect held. A relaxation stops, often at its first step in the second functional, once it is predicted to gain under 4 meV more in the first or 8 meV in the second, and that gain is counted. One that runs out of steps may have up to 50 meV left. The size correction (after Kumagai and Oba) uses a static permittivity of 10.1 to 10.4 by axis.", "Only the nearest neighbours are listed, so longer bonds may be left out.", "A shallow level's depth isn't the hybrid's own, since the model takes its mass and permittivity from the study in r²SCAN.", "The remaining notes are on the crystal's structure and ground state.", "The gap in r²SCAN+rVV10 is typically 20 to 30% too narrow, by our tests.", "With spin–orbit coupling a gap in r²SCAN+rVV10 is usually too narrow, so it needn't be nearer the real one than the gap without."], "structure": {"cell": {"a": 6.305, "c": 12.496}, "sites": [["Cd", "2a", 0, 0, 0], ["Cd", "4d", 0, 0.5, 0.25], ["Be", "2b", 0, 0, 0.5], ["Te", "8i", 0.2248, 0.2248, 0.3857]], "relaxed_in": "r²SCAN+rVV10", "starting_structure": "a calculated one from the Alexandria database"}, "values": {"host_band_gap_eV": 2.07, "stable_charges": [1, 0], "transition_levels": [{"charges": "+1/0", "above_valence_band_eV": 2.05, "below_conduction_band_eV": 0.02, "kind": "shallow donor"}]}, "ground_state": {"method": "r²SCAN+rVV10", "program": "our DFT code", "energy_above_hull_meV_per_atom": 15, "magnetic_order": "none"}, "notes_on_the_results": {"notes": ["VASP then ran HSE06 on three of the defect's structures and on the perfect cell, with the atoms held. Those are the states that were stable in r²SCAN or might become so, and the hybrid hasn't tested any other charge. The valence-band top is the perfect cell's highest level, moved by r²SCAN's step from its k-point to the true top, and the gap of 2.1 eV is HSE06's by our DFT code. These values leave out spin–orbit coupling, which narrows the ground state's gap by 0.27 eV.", "As the Fermi level rises through the gap, the defect's charge goes from +1 to 0. (+1/0) is shallow: no deeper state of its electron was found, and a hydrogen-like model with a calculated band mass of 0.14 free-electron masses binds it by roughly 0.018 eV. No negative state was found to be stable in the gap (though the crossing (+1/−1) lies only 0.18 eV inside the conduction band).", "Counting from the valence-band top, the study from r²SCAN+rVV10's energies, in the same gap, has (+1/0) shallow, about 0.018 eV from the conduction-band bottom by a hydrogen-like model.", "At a charge of +1, it has 4 Te at 2.63 Å, where Be had 4 Te at 2.46 Å."], "on_the_method": {"known_error": "Twenty donors' levels were 0.13 eV from measured ones on average, but the eight deeper than 0.1 eV were 0.3 off and the worst 1.2."}}, "run_times": {"this_property": ["Our DFT code, r²SCAN single point, 2 runs (8 atoms): 8 s (36 k-points) and 11 s (147 k-points) on 4 vCPUs (AMD EPYC).", "Our DFT code, r²SCAN single point with band energies, 2 runs (8 atoms, 36 k-points): 7 s (bands at 3 k-points) and 16 s (bands at 39 k-points) on 4 vCPUs (AMD EPYC).", "Our DFT code, HSE06 single point with band energies (8 atoms, 75 k-points, bands at 2 k-points): 69 s on 16 vCPUs (AMD EPYC).", "Our DFT code, r²SCAN single point with band energies (8 atoms, 75 k-points, bands at 4 k-points): 9 s on 4 vCPUs (AMD EPYC).", "Our DFT code, r²SCAN DFPT Γ-point phonons, permittivity and Born charges with their ground state (8 atoms, 75 k-points, 6×6×6 k-mesh for the density and further k-points of its own for the field's response): 51 s on 16 vCPUs (AMD EPYC).", "pydefect, finite-size charge corrections, 14 runs: 2 s each on 4 vCPUs, summing to 28 s.", "Its runs, timed or not, include those on the perfect crystal, and the semilocal search for the defect's structures."]}}